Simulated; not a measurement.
{"property": "adsorption energy", "adsorbate": "ZrCl4", "adsorbate_name": "zirconium tetrachloride", "adsorbate_formula": "Cl4Zr", "surface": "bare Ta(110)", "series": ["Adsorption of compounds of Zr on bare Ta(110), changing the ligands", "Adsorption of the compounds MCl4 on bare Ta(110), changing the central atom M", "Adsorption of ZrCl4 on the close-packed faces of bare metals, changing the metal"], "definition": "The energy of the slab with one adsorbate, less those of the relaxed clean slab and the free adsorbate, so that a negative one means binding. It has no zero-point, thermal or spin–orbit term.", "method": "Plane-wave PAW DFT, with a dipole correction and Gaussian smearing of 0.2 eV, extrapolated to none. r²SCAN+rVV10 relaxed the slabs at a cutoff of 570 eV with a shifted 3×3 mesh. rev-vdW-DF2 and vdW-DF2 each relaxed the lowest structure and its references again, with no search of its own (so a looser form may be lower in it) and with the slab scaled to its own lattice, at 510 eV (570 for vdW-DF2). The free adsorbate is in a box, at Γ with 0.01 eV of smearing. The DFT code's cutoffs are the middle of a smooth edge, and its single points have its search for lower electronic states. The slab's runs have no spin.", "slab": "The slab was cut from the bulk crystal, with 4 atomic layers. The lowest 2 are held at the bulk's places. Its cell has 64 Ta, and one adsorbate on one side, which is 0.81 per nm².", "search": "The learned potential PET-MAD with D3 and another learned potential proposed poses from 208 starts and 48 further moves. DFT took a few steps in 10 trials, and went on to relax 5. The search was for the whole molecule, and didn't look for its reactions, whose products may lie much lower. Starts were put in contact, so a barrier may lie between the gas and a structure here.", "known_errors": "Against 16 measured energies of NH₃ and small organic molecules on Cu, Ag, Au and Pt, r²SCAN+rVV10 failed our check. It missed them by 0.22 eV on average (31% of their mean), always binding too strongly, and changes between like cases by 0.22 eV (42%). The other methods' errors in the energies were 11% in rev-vdW-DF2, 34% in vdW-DF2 and 55% in RPBE (4 cases). None of those adsorbates had Cl or Zr. Against the RPA on its own structures, on Cu, Ru, Mo and TiN, r²SCAN+rVV10 bound molecules more strongly by 0.42 eV on average (44%, in 38 cases), and atoms and radicals by 0.45 eV (12%, in 17). rev-vdW-DF2 did so by 21% and 13%. In 70 random cases, two searches that were at least as thorough as this one differed by over 0.05 eV in five (by up to 1.2 eV, or about 50%), and in a sixth only one of them found a minimum with the molecule whole. So a lower structure is missed in a few per cent or more. In 25 cases, 1.3 to 2 times the area moved the energy by 0.02 eV on average (1%), and 0.19 at most. On ten metallic faces two more held layers moved CO's and O's energies by 0.06 eV on average (2%), and by 0.13 at most.", "doubts": ["Some of these results are doubtful; see the notes after them."], "adsorption_energy_eV": {"r²SCAN+rVV10": -4.0, "rev-vdW-DF2": -3.3, "vdW-DF2": -2.0}, "agreement": "The 3 functionals agree on the sign. They span 2.00 eV, or 50% of r²SCAN+rVV10's value.", "in_r²SCAN+rVV10": {"geometry": {"about": "A bond here is a distance within 0.4 Å of the sum of two covalent radii, or 0.3 Å with H.", "binding": "Its Zr is bonded to 5 Ta of the surface; 2 of its Cl are each bonded to 3 Ta of the surface; 2 of its Cl are each bonded to 2 Ta of the surface.", "bonds_to_the_surface": {"adsorbate Zr (which had bonds to 4 Cl) to surface Ta": {"ang": [2.4, 3.43, 3.44, 3.52, 3.53], "bond_index_ICOBI": [1.31, null, null, null, null]}, "adsorbate Cl (which had bonds to 1 Zr) to surface Ta": {"ang": [2.55, 2.55, 2.58, 2.58, 2.67, 2.67, 2.69, 2.69, 2.76, 2.76], "bond_index_ICOBI": [0.35, 0.35, 0.34, 0.34, 0.27, 0.27, 0.28, 0.28, 0.2, 0.2]}}, "height_of_its_lowest_Zr_over_the_outermost_Ta_ang": 2.02, "its_most_changed_bonds_free_and_adsorbed_ang": {"Zr–Cl": [[2.323, 2.863], [2.323, 2.86], [2.324, 2.653], [2.323, 2.651]]}, "largest_move_in_the_slab_but_for_H_ang": {"Ta": 0.36}, "shortest_distance_to_its_periodic_images_ang": 6.99}, "parts_of_the_energy_eV": {"straining_the_slab": 0.89, "straining_the_adsorbate": 5.81, "joining_the_two_in_those_shapes": -10.7}, "rVV10's_term_within_the_whole_eV": -0.85, "bader_charges_e": {"net_on_the_adsorbate's_atoms": -1.78, "at_its_closest_bonds_before_and_after": {"adsorbate Cl (which had bonds to 1 Zr)": [-0.59, -0.77], "adsorbate Zr (which had bonds to 4 Cl)": [2.35, 1.26], "surface Ta": [-0.13, -0.37]}}, "dipole_of_the_free_adsorbate_debye": 0.01, "work_function_clean_and_covered_eV": [4.98, 4.14], "d_band_centre_of_the_clean_site_from_the_fermi_level_eV": {"Ta": 1.24}, "vibrations": {"about": "Harmonic and unscaled. The slab is fixed but for atoms bonded to the adsorbate (unless 6.5 or more times as heavy as their partner), so some modes are partly the slab's. The zero-point change is with all of it fixed. The adsorbed list has only modes with over 12% of their kinetic energy on the adsorbate. Modes against the surface are rough, and those under 100 cm⁻¹ aren't listed.", "free_per_cm": [425, 423, 422, 373, 105, 104, 104], "adsorbed_per_cm": [244, 243, 234, 232, 217, 205, 203, 174, 159, 142, 139, 136, 136, 134, 131, 126, 120, 115, 115, 109, 101], "change_of_zero_point_energy_on_adsorption_eV": 0.02}, "other_relaxed_structures": [{"binding": "Its Zr is bonded to 2 Ta of the surface; 2 of its Cl are each bonded to 1 Ta of the surface; 2 of its Cl are each bonded to 3 Ta of the surface.", "closest_bonds": ["adsorbate Zr (which had bonds to 4 Cl) to surface Ta, 2.77 Å", "adsorbate Zr (which had bonds to 4 Cl) to surface Ta, 2.77 Å"], "energy_from_the_same_zero_eV": -3.96}, {"binding": "Its Zr is bonded to 2 Ta of the surface; 1 of its Cl is bonded to 1 Ta of the surface; 1 of its Cl is bonded to 3 Ta of the surface; 2 of its Cl are each bonded to 2 Ta of the surface.", "closest_bonds": ["adsorbate Zr (which had bonds to 4 Cl) to surface Ta, 2.48 Å", "adsorbate Cl (which had bonds to 1 Zr) to surface Ta, 2.52 Å"], "energy_from_the_same_zero_eV": -3.87}, {"binding": "Its Zr is bonded to 1 Ta of the surface; 2 of its Cl are each bonded to 1 Ta of the surface; 2 of its Cl are each bonded to 2 Ta of the surface.", "closest_bonds": ["adsorbate Zr (which had bonds to 4 Cl) to surface Ta, 2.54 Å", "adsorbate Cl (which had bonds to 1 Zr) to surface Ta, 2.52 Å"], "energy_from_the_same_zero_eV": -3.8}, {"binding": "It is split into Cl3Zr (bonded to the surface's Ta) and Cl (bonded to the surface's Ta). Within the adsorbate 1 Zr–Cl bond opened.", "energy_from_the_same_zero_eV": -3.58}], "structure": {"about": "In Å, from the slab's nearest atom, with z along the outward normal.", "cell_ang": [[11.41, 0.0, 0.0], [-3.803, 10.757, 0.0], [0.0, 0.0, 28.0]], "adsorbate": ["Zr 0.01 0.00 2.40", "Cl 2.44 -1.49 2.40", "Cl 0.61 2.57 2.72", "Cl -2.44 1.49 2.40", "Cl -0.61 -2.56 2.72"], "nearest_atoms_of_the_slab": ["Ta 0.00 0.00 0.00", "Ta 2.90 0.02 0.40", "Ta -2.90 -0.02 0.40", "Ta -1.89 -2.60 0.49", "Ta 1.89 2.60 0.49", "Ta -0.96 2.72 0.55", "Ta 0.97 -2.72 0.55", "Ta 3.86 -2.76 0.40", "Ta -3.86 2.75 0.40", "Ta 0.98 5.37 0.36", "Ta -0.98 -5.38 0.36"]}}, "as_the_other_functionals_relaxed_it": {"rev-vdW-DF2": {"lattice_longer_by_percent": 0.2, "bond_from_its_Zr_to_Ta_ang": 2.43}, "vdW-DF2": {"lattice_longer_by_percent": 2.7, "binding": "Its Zr is bonded to 1 Ta of the surface; 2 of its Cl are each bonded to 1 Ta of the surface; 2 of its Cl are each bonded to 2 Ta of the surface.", "bond_from_its_Zr_to_Ta_ang": 2.65}}, "orbital_levels_from_the_vacuum_eV": {"about": "An empty level within 1.2 eV of the vacuum is left out.", "r²SCAN+rVV10": {"free_adsorbate": {"highest_filled": -8.67, "lowest_empty": -3.37}}}, "notes_on_the_results": {"doubts": ["It counts as whole, but has 2 Zr–Cl bonds stretched by over 18%, and so has gone part of the way to a reaction."]}, "runs_below": "They are those on the slab with its adsorbate, and any that ran out of memory. The references' had like inputs, and are left out with their warnings. The first steps were stopped after six on purpose, which the DFT code can call a failure.", "run_times": ["relaxations with a learned potential, and not DFT (69 atoms): 28 s on one shared H100.", "search for poses with the learned potential PET-MAD-S 1.6.0 and D3 (69 atoms): 627 s on 16 vCPUs (AMD EPYC).", "run in the DFT code that needed more memory, 12 runs: 138 to 841 s each on 8 vCPUs (AMD EPYC, Intel Xeon).", "r²SCAN+rVV10 first steps from several poses in the DFT code, 3 runs (69 atoms): 1,082 to 2,084 s each on 16 vCPUs (AMD EPYC).", "r²SCAN+rVV10 relaxation (69 atoms): 1,022 s on 16 vCPUs (AMD EPYC).", "r²SCAN+rVV10 forces at displaced structures, for vibrations, in the DFT code (69 atoms): 11,879 s on 16 vCPUs (AMD EPYC).", "r²SCAN+rVV10 single point, 5 runs (69 atoms): 341 to 676 s each on 16 vCPUs (AMD EPYC).", "rev-vdW-DF2 relaxation (69 atoms): 449 s on 16 vCPUs (Intel Xeon).", "rev-vdW-DF2 single point (69 atoms): 463 s on 16 vCPUs (Intel Xeon).", "vdW-DF2 relaxation (69 atoms): 665 s on 16 vCPUs (AMD EPYC).", "vdW-DF2 single point (69 atoms): 125 s on 16 vCPUs (AMD EPYC)."]}